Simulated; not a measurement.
{"formula": "RbK2Mg3H9", "space_group": "R-3m", "property": "spin–orbit splittings at the band edges", "method": {"name": "r²SCAN with spin–orbit coupling", "program": "dft", "known_error": "In our tests on 11 semiconductors with no atom heavier than tellurium, r²SCAN's split-off energies were typically 5% under the measured ones (in Carrier and Wei, arXiv:cond-mat/0403409), while its gaps are usually too narrow, and its spin splittings have had only one test against measurement (Sakano et al., arXiv:1205.3005)."}, "notes": ["The bands, and so the gap, were made self-consistent with spin–orbit coupling, with no atom moved.", "The crystal has an inversion, which with time reversal keeps every level twofold, so no band's spins are split.", "Coordinates of k are in the reciprocal axes of the conventional cell.", "The remaining notes are on the crystal's structure and ground state.", "The gap in r²SCAN is typically 20 to 30% too narrow, by our tests."], "values": {"r²SCAN_gap_without_the_coupling_eV": 3.46, "r²SCAN_gap_with_the_coupling_eV": 3.46, "valence_top_at": "zone-boundary point k = (0.5, 0, 0.5)", "conduction_bottom_at": "zone-boundary point k = (0, 0, 1.5)", "valence_spin_splitting_meV": 0, "valence_spin_splitting_coefficient_α_eV_Å": 0, "conduction_spin_splitting_meV": 0, "conduction_spin_splitting_coefficient_α_eV_Å": 0}, "structure": {"cell": {"a": 5.854, "c": 21.869}, "sites": [["Rb", "3a", 0, 0, 0], ["K", "6c", 0, 0, 0.2143], ["Mg", "3b", 0, 0, 0.5], ["Mg", "6c", 0, 0, 0.3789], ["H", "9e", 0.5, 0, 0], ["H", "18h", 0.1461, 0.8539, 0.5584]], "relaxed_in": "r²SCAN", "starting_structure": "a calculated one, made by putting other elements into a structure from the Materials Project or the Crystallography Open Database and relaxing it with the learned potential PET-OMat"}, "ground_state": {"method": "r²SCAN", "program": "dft", "energy_above_hull_meV_per_atom": 24, "magnetic_order": "none"}, "notes_on_the_results": {"notes": ["Without the coupling, neither edge is a threefold level that lies clear of the other bands, so no split-off energy is given."]}, "run_times": {"this_property": ["r²SCAN+SOC single point with band energies (15 atoms, 50 k-points, with a search for the band edges over many further k-points): 9 s on 16 vCPUs (AMD EPYC)."]}}